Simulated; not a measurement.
{"formula": "Zr6Ir7Ga16", "space_group": "Fm-3m", "property": "Mössbauer parameters", "of": {"nucleus": "193Ir"}, "method": {"name": "r²SCAN", "program": "dft", "known_error": "These runs use's own PAW data, which differ from the ground state's."}, "notes": ["Spin–orbit coupling is left out, which can move the gradients at and beside Ir. In our tests it moved some heavy elements' by next to nothing, and Bi's in Bi₂Se₃ by over half."], "structure": {"cell": {"a": 12.337}, "sites": [["Zr", "24e", 0.3048, 0, 0], ["Ir", "4a", 0, 0, 0], ["Ir", "24d", 0, 0.25, 0.25], ["Ga", "32f", 0.1227, 0.1227, 0.1227], ["Ga", "32f", 0.3451, 0.3451, 0.3451]], "relaxed_in": "r²SCAN", "starting_structure": "a calculated one from the Materials Project"}, "values": {"sites": {"Ir1": {"isomer_shift_mm_per_s": -0.07, "quadrupole_splitting_mm_per_s": 0}, "Ir2": {"isomer_shift_mm_per_s": -0.09, "quadrupole_splitting_mm_per_s": -2.49, "Vzz_1e21_V_per_m2": -16.1, "asymmetry": 0.18, "Vzz_axis": "along ⟨110⟩"}}, "mean_isomer_shift_mm_per_s": -0.09}, "ground_state": {"method": "r²SCAN", "program": "dft", "energy_above_hull_meV_per_atom": 54, "magnetic_order": "none"}, "notes_on_the_results": {"notes": ["The parameters are for atoms at rest. Velocities are for the γ ray of 73 keV. The splitting has the sign of eQVzz, for the ground level's tabulated quadrupole moment Q of +751 mb (Stone, IAEA, INDC(NDS)-0833, 2021). A site's number counts its element's sites in the structure's order.", "By Löwdin's projections in the DFT code, Ir1's d orbitals hold 8.21 electrons; Ir2's d orbitals hold 8.09 electrons, and dxy + dx²−y² − (dxz + dyz)/2 − dz² is −0.03, with z along the axis of Vzz. These counts move charge from anions to cations, so they compare only between sites with like neighbours, and to about 0.03 electron. A positive imbalance makes Vzz more positive, but uneven p orbitals, which aren't counted, often outweigh it.", "The isomer shift is against Ir metal, from the density at the nucleus by a straight line that is fitted to the measured shifts of 7 sites. So few sites make the known error itself unsure, and five of them are complex ions, which we calculated in salts of our own choice."]}, "run_times": {"this_property": ["r²SCAN single point with electric field gradients (29 atoms, 6×6×6 k-mesh): 34 s on 4 vCPUs (Intel Xeon).", "r²SCAN single point with electric field gradients on a coarser k-mesh as a check (29 atoms, 5×5×5 k-mesh): 27 s on 4 vCPUs (Intel Xeon).", "r²SCAN single point (29 atoms, 6×6×6 k-mesh): 23 s on 16 vCPUs (AMD EPYC).", "Together these used 10 vCPU-minutes."]}}